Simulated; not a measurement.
{"formula": "MnSi", "space_group": "P2_13", "property": "dilute substitutional solute", "of": {"solute": "P"}, "method": {"name": "r²SCAN supercell, relaxed in a fixed cell and corrected for its strain", "program": "dft", "known_error": "In pure non-magnetic metals, plain r²SCAN missed 22 measured heats of solution by 0.13 eV on average and up to 0.5, 32 changes of volume by 0.6 Å³ and up to 3.8, with transition metals' the worst, and 18 bindings with a vacancy by 0.07 eV and up to 0.2, and all three heats at saturation were 0.3 to 0.7 eV too high; no compound was checked; no magnet was checked in this functional."}, "notes": ["One atom of P took the place of one of Si or Mn in a ferromagnetic supercell of 72 atoms that repeats every 10.2 Å, and the atoms were relaxed in the fixed cell. Each of two unlike sites was calculated.", "The remaining notes are on the crystal's structure and ground state.", "r²SCAN can give a metal moments that are too large, or that the real one lacks, and can choose the wrong order."], "structure": {"cell": {"a": 4.557}, "sites": [["Mn", "4a", 0.1109, 0.1109, 0.1109], ["Si", "4a", 0.4047, 0.4047, 0.4047]], "relaxed_in": "r²SCAN", "starting_structure": "a measured one from the Crystallography Open Database"}, "values": {"replaces": "Si", "heat_of_solution_from_its_element_eV": -0.23, "chemical_potential_of_the_replaced_atom_for_that_heat_from_its_element_eV": -0.14, "heat_of_solution_at_saturation_eV": 0.37, "change_of_volume_Å3_per_solute_atom": -1.7, "solute_moment_μB": -0.1}, "ground_state": {"method": "r²SCAN", "program": "dft", "energy_above_hull_meV_per_atom": 0, "magnetic_order": "ferromagnetic"}, "notes_on_the_results": {"notes": ["Its heat of solution on Si is −0.23 eV, counted from black P (space group Cmce; measured enthalpies usually start from red P or else from white P, which lies higher), so dissolving it gives off heat. That is for the growth of the host that favours the solute most, with a chemical potential, counted from the element at 0 K, of −0.14 eV for Si, in equilibrium with solid Mn₅Si₃ from the Materials Project. The heat would be 2.61 eV on Mn, in the growth that favours each. So those differences needn't be site preferences. The P prefers the site of Si to that of Mn by 2.92 eV where the host is grown poorest in Si, and the site of Si to that of Mn by 2.76 eV where it is poorest in Mn. At saturation the heat on Si is 0.37 eV, with chemical potentials, counted from the elements at 0 K, of −0.52 eV for P and −0.06 eV for Si, in equilibrium with solid MnP from the Materials Project. The higher the heat at saturation, the less dissolves.", "With the P on Si, relaxing moves the nearest atoms: 7 Mn by 0.05 Å inwards on average. The P ends 0.03 Å off the site, and as nearest neighbours has 7 Mn at 2.27 to 2.50 Å. By the cell's stress and the host's bulk modulus, each atom of P would shrink the crystal by 1.7 Å³, or 15% of a mean atom's volume. The P has a moment of 0.15 μB, against the host's. It changes the crystal's net moment by −0.73 μB.", "On Mn the P would change the volume by −0.1 Å³, ends 0.52 Å off the site, has next to no moment, and has 7 Si at 2.42 to 2.69 Å and 3 Mn at 2.47 to 2.50 Å.", "No site between the atoms was calculated. Each cell was relaxed again after the P had been pushed 0.3 Å off its place, so that no symmetry could hold it. That gained no more than 0.02 eV. A lower form may still have been missed. Zero-point motion and the entropy of vibrations are left out."]}, "run_times": {"this_property": ["Choice of a supercell: 3 s on 16 vCPUs (AMD EPYC).", "r²SCAN single point, 3 runs (8 atoms, 1,458 k-points, spin-polarised): 27 to 28 s each on 4 vCPUs (AMD EPYC), summing to 83 s.", "r²SCAN single point, 2 runs (72 atoms, 162 k-points, spin-polarised): 6.2 to 7.4 min each on 32 vCPUs (AMD EPYC).", "r²SCAN relaxation in a fixed cell, 6 runs (72 atoms, 3×3×3 k-mesh, spin-polarised): from 3.0 min (4 steps) to 6.8 min (7 steps) on 16 vCPUs (AMD EPYC), summing to 26 min.", "Together these used 14 vCPU-hours.", "Its runs, timed or not, include those on the perfect crystal, but not any shared ones behind its elements' energies and its competing phases."]}}